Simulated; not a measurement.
{"formula": "UCm2N4", "space_group": "Pbam", "property": "band gap", "method": {"name": "HSE06, without phonons or spin–orbit coupling, but for the values that name the coupling", "program": "dft", "known_error": "We have no test on such magnets, and in our tests on four magnetic dioxides of actinides HSE06 missed the measured gap by 0.3 eV on average."}, "notes": ["Whether the gap is direct is judged in the zone of the magnetic cell, which is twice as large as the crystal's primitive cell and folds its bands.", "That is with the moments along c, and is only an estimate, since a magnet's band edges may be other states in the two methods.", "The remaining notes are on the crystal's structure and ground state.", "Nearly all the compounds of Cm from which the hull is built are copies of like elements' compounds, so a missing competing phase is likelier than usual.", "In our tests against measurement, r²SCAN bound U₂N₃ too strongly, by 0.12 to 0.15 eV per atom, though it had UN's formation energy right.", "r²SCAN can choose the wrong magnetic order, or give one to a crystal that really has none."], "caution": "The crystal's structure or ground state is in some doubt; see the notes after the results.", "values": {"band_gap_eV": 2.28, "gap_type": "indirect", "least_direct_gap_eV": 2.66, "band_gap_with_spin_orbit_eV": 2.06}, "structure": {"cell": {"a": 5.889, "b": 9.944, "c": 3.57}, "sites": [["U", "2a", 0, 0, 0], ["Cm", "4h", 0.0608, 0.3231, 0.5], ["N", "4g", 0.1409, 0.8094, 0], ["N", "4h", 0.2288, 0.0427, 0.5]], "relaxed_in": "r²SCAN", "starting_structure": "a guess, made by putting other elements into another crystal's structure, with its cell estimated from like compounds, by learned potentials and a fit to DFT's volumes"}, "ground_state": {"method": "r²SCAN", "program": "dft", "energy_above_hull_meV_per_atom": 0, "band_gap_eV": 1.29, "band_gap_with_spin_orbit_eV": 1.06, "magnetic_order": "antiferromagnetic"}, "notes_on_the_results": {"notes": ["The gap with spin–orbit coupling is HSE06's, less the 0.22 eV that the coupling takes from the gap in r²SCAN on this structure.", "The remaining notes are on the crystal's structure and ground state.", "The ground state's band edges weren't searched for again with spin–orbit coupling, so its gap with that may be too wide."]}, "run_times": {"this_property": ["HSE06 single point with band energies (28 atoms, 24 k-points, bands at 4 k-points, spin-polarised): 14 min on 16 vCPUs (Intel Xeon)."]}}